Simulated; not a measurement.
{"formula": "YSc2InC", "space_group": "P4/mmm", "property": "optical response and colour of a metal", "method": {"name": "r²SCAN", "program": "dft", "known_error": "In our tests on 21 metals, its reflectance near 633 nm missed the measured one by 4 percentage points in the median, but by 19 to 28 in copper, TiN and AuAl₂, and in an earlier test by 38 in VN."}, "notes": ["The spectrum is that of independent particles, without local fields or spin–orbit coupling. The free electrons' damping isn't calculated, but taken as 0.1 eV. The transitions between bands are smeared by 0.1 eV, and their lifetimes, which would smooth peaks and dips, are left out.", "A reflectance is a flat surface's at normal incidence, and the colour is that of its mirror reflection in daylight. They and ε are means over polarisations. The film is free-standing and has that mean ε, and the sunlight is AM1.5G. The sphere is far smaller than the wavelength, and a value for a range is a mean over photon energy. The dip is the lowest clear local minimum from 390 to 750 nm, and its place is only rough."], "caution": "Some of these results are doubtful; see the notes after them.", "structure": {"cell": {"a": 4.587, "c": 4.862}, "sites": [["Y", "1a", 0, 0, 0], ["Sc", "2e", 0, 0.5, 0.5], ["In", "1c", 0.5, 0.5, 0], ["C", "1b", 0, 0, 0.5]], "relaxed_in": "r²SCAN", "starting_structure": "a calculated one from the Alexandria database"}, "values": {"unscreened_plasma_energy_of_free_electrons_eV": null, "polarisation_of_plasmon_and_onset": "none, as they are those of the mean ε", "lowest_plasmon_eV": null, "interband_onset_eV": null, "reflectance_percent": {"450 nm": 56, "550 nm": 51, "633 nm": 44, "650 nm": 43}, "permittivity_at_633_nm": {"ε1": 15, "ε2": 15}, "dip_in_reflectance": {"wavelength_nm": 400, "reflectance_percent": 43}, "interband_ε2": {"0.5 eV": 23, "0.75 eV": 17, "1 eV": 15, "1.25 eV": 14, "1.5 eV": 14, "2 eV": 16, "3 eV": 11, "5 eV": 6.9}, "colour_CIELAB": {"L*": 76, "a*": -2, "b*": -5, "C*": 6}, "sunlight_absorbed_by_an_opaque_piece_percent": 53, "daylight_through_a_10_nm_film_percent": 21, "width_of_hyperbolic_range_eV": 0.0, "absorption_of_a_small_sphere_in_water_um2_per_um3": {"400 to 700 nm": 12, "700 to 1350 nm": 4.2}, "mean_interband_ε2_from_800_to_2500_nm": 16}, "ground_state": {"method": "r²SCAN", "program": "dft", "energy_above_hull_meV_per_atom": 27, "magnetic_order": "none"}, "notes_on_the_results": {"notes": ["In this method it is a semimetal, whose few free carriers depend on how the Fermi level is smeared. Their plasma energy comes out about 0.8 eV (0.9 across c and 0.6 along c), which is too rough to count as a value, and the plasmon gets none either.", "Up to 8 eV, the mean ε₂ of the transitions between bands has a local peak of 23 at 2.3 eV. It is already over 1 at 0.3 eV, the lowest energy that is looked at, so no onset is given.", "At 633 nm, by axis, ε is 12 + 12i across c and 20 + 22i along c. Depending on the polarisation, it reflects 41% across c and 51% along c, a contrast of 10 points.", "The absorption of a small sphere of it in water has no strong, clear peak between 0.5 and 5 eV, but rises to 77 μm² per μm³ by 5 eV. The sphere's plasmon needs ε₁ near −3.5 and a small ε₂.", "From 4.14 eV to 4.96 eV, ε₁ is negative for one polarisation and positive for another, and that is the widest of several such stretches. But to count as hyperbolic it has to be larger in size than ε₂ in both, and no such range is 0.05 eV wide. Within that stretch it comes nearest at 4.36 eV, where ε is 0.89 + 7.8i across c and −5.6 + 9.6i along c.", "The remaining notes are on the crystal's structure and ground state.", "The ground state's bands, in r²SCAN, touch or overlap only slightly, and that functional can close a real gap."]}, "run_times": {"this_property": ["r²SCAN single point with independent-particle optics (5 atoms, 588 k-points, 294-point k-mesh for the optics, 70 bands, k·p interpolation between the k-points): 28 s on 4 vCPUs (AMD EPYC)."]}}